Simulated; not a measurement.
{"formula": "NpIr3B2", "space_group": "P6/mmm", "property": "electric field gradients and quadrupole couplings", "method": {"name": "r²SCAN", "program": "dft", "known_error": "These runs use the DFT code's usual PAW data, as the ground state did."}, "notes": ["The gradients are for atoms at rest. Vzz is the tensor's principal value of largest size. A coupling is the size of eQVzz/h, for the isotope's tabulated quadrupole moment Q (Stone, IAEA, INDC(NDS)-0833, 2021).", "Spin–orbit coupling is left out, which can move the gradients at and beside Np and Ir. In our tests it moved some heavy elements' by next to nothing, and Bi's in Bi₂Se₃ by over half.", "The remaining notes are on the crystal's structure and ground state.", "A partly filled 5f shell has several states in r²SCAN, and a calculation can end in one that is up to 0.1 eV per atom above the lowest, with another gap and another ranking of the magnetic orders. In our tests, r²SCAN's volumes for metals with moments on uranium, plutonium or americium ran from 6% too small to 15% too large.", "The ground state's moments on neptunium are the spins alone, without the orbital moments that spin–orbit coupling brings. The real moments on neptunium, and their order, may be quite different, and in many such metals they vanish.", "DFT can miss strong correlation in the 5f bands of neptunium, so the real states at the Fermi level may be quite different.", "r²SCAN can give a metal moments that are too large, or that the real one lacks, and can choose the wrong order."], "caution": "Some of these results are doubtful; see the notes after them.", "structure": {"cell": {"a": 5.549, "c": 3.043}, "sites": [["Np", "1a", 0, 0, 0], ["Ir", "3g", 0.5, 0, 0.5], ["B", "2c", "1/3", "2/3", 0]], "relaxed_in": "r²SCAN", "starting_structure": "a calculated one, made by putting other elements into a structure from the Materials Project or the Crystallography Open Database and relaxing it with the learned potential PET-OMat"}, "values": {"sites": {"Np": {"Vzz_1e21_V_per_m2": null}, "Ir": {"Vzz_1e21_V_per_m2": 9.33, "asymmetry": 0.53, "Vzz_axis": "along c", "isotope": "191Ir", "quadrupole_coupling_size_MHz": 184, "highest_NQR_line_MHz": 96.2}, "B": {"Vzz_1e21_V_per_m2": -0.12, "asymmetry": 0.15, "isotope": "11B", "quadrupole_coupling_size_MHz": 0.115, "highest_NQR_line_MHz": 0.058}}}, "ground_state": {"method": "r²SCAN", "program": "dft", "energy_above_hull_meV_per_atom": 0, "magnetic_order": "ferromagnetic", "kind_of_order_is_decided_in_this_method": false}, "notes_on_the_results": {"notes": ["In 10²¹ V/m², Vzz comes out as +58.0 (asymmetry 0.01) at Np. That isn't given as a value, since the f shell may be partly filled, and this calculation can't be relied on for which of its orbitals are filled.", "By Löwdin's projections in the DFT code, Ir's d orbitals hold 7.81 electrons, and dxy + dx²−y² − (dxz + dyz)/2 − dz² is +0.06, with z along the axis of Vzz. These counts move charge from anions to cations, so they compare only between sites with like neighbours, and to about 0.03 electron. A positive imbalance makes Vzz more positive, but uneven p orbitals, which aren't counted, often outweigh it.", "The gradient at Ir is less sure than the known error says.", "At B, a coarser mesh of k-points may change the gradient by up to a quarter, or by 0.04 × 10²¹ V/m² where it is small.", "The gradients are those of the magnetic state, whose order, uneven filling of the orbitals or slight distortion can give a site a gradient or an asymmetry that the structure's symmetry forbids. Where it makes a site's atoms differ, the largest is given. Vzz runs from +7.46 to +9.33 at Ir and from −0.12 to −0.10 at B. An NQR line leaves out the hyperfine field of that order, which would split it.", "The remaining notes are on the crystal's structure and ground state.", "The magnetic order is undecided, since an order that lay near or below parallel spins in rougher runs has no final run on this structure.", "A distortion to a lower symmetry shifts atoms by up to 0.02 Å, which is averaged out in the structure that is given."]}, "run_times": {"this_property": ["r²SCAN single point with electric field gradients (24 atoms, 576 k-points, spin-polarised): 9.0 min on 16 vCPUs (Intel Xeon).", "r²SCAN single point with electric field gradients on a coarser k-mesh as a check (24 atoms, 294 k-points, spin-polarised): 78 s on 16 vCPUs (Intel Xeon).", "r²SCAN single point (24 atoms, 720 k-points, spin-polarised): 4.9 min on 16 vCPUs (AMD EPYC).", "Together these used 4.0 vCPU-hours."]}}